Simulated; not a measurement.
{"formula": "HfTaNiSi2", "space_group": "C2/m", "property": "relaxed structure and formation energy", "method": {"name": "r²SCAN", "program": "dft", "known_error": "On alloys and other crystals with few anions or none in our tests, it missed measured formation enthalpies by 0.05 eV per atom and volumes by 1.5% on average. Its competing phases and elements may have used any of our builds. Put on one zero, their energies agreed within 0.13 meV per atom in nine of ten, but about one magnetic run in fifty ended in another state."}, "notes": ["A learned potential took the relaxation's first steps, and DFT finished it. No distortion of lower symmetry was looked for, except any that an order of spins or orbitals brings, so the crystal may be unstable against one.", "The values with spin–orbit coupling rest on a further run, with no atom moved. All the others leave it out.", "The hull is built from a list of measured and predicted phases of these elements, in the same method. Most of those were relaxed by a learned potential and then loosely by DFT, which in a few left the potential's cell as it was.", "In our tests the cohesive energies of 22 transition metals missed by 0.4 eV per atom on average, and a compound carries its elements' errors in proportion.", "The states at the Fermi level are averaged over about 0.1 eV.", "A label such as Si1 counts that element's sites, in the structure's order.", "Our list of phases has no other structure of this formula, so none was compared."], "values": {"formation_energy_eV_per_atom": -0.779, "energy_above_hull_meV_per_atom": 34, "cohesive_energy_eV_per_atom": 6.44, "band_gap_eV": 0.0, "states_at_fermi_level_per_eV_per_atom": 0.44, "unenhanced_sommerfeld_coefficient_mJ_per_K2_per_mol_of_atoms": 1.04, "density_g_per_cm3": 10.74, "volume_Å3_per_atom": 14.66, "magnetic_order": "none", "formation_energy_with_spin_orbit_eV_per_atom": -0.781, "band_gap_with_spin_orbit_eV": 0.0, "states_at_fermi_level_with_spin_orbit_per_eV_per_atom": 0.44, "dimensions_of_bonding": 3, "is_polar": false, "nearest_neighbours_Å": {"Ni–Si": 2.23, "Ta–Si": 2.64, "Hf–Si": 2.65}, "neighbours": {"Hf": "7 Si at 2.65 to 3.03 Å, 4 Ni (1 at 2.75, 2 at 2.76 and 1 at 3.02 Å), 4 Ta (2 at 3.24, 1 at 3.35 and 1 at 3.42 Å) and 1 Hf at 3.25 Å", "Ta": "6 Si at 2.64 to 2.83 Å, 2 Ni at 2.89 Å, 3 Ta (1 at 3.16 and 2 at 3.21 Å) and 4 Hf (2 at 3.24, 1 at 3.35 and 1 at 3.42 Å)", "Ni": "4 Si (2 at 2.23, 1 at 2.26 and 1 at 2.39 Å), 4 Hf (1 at 2.75, 2 at 2.76 and 1 at 3.02 Å) and 2 Ta at 2.89 Å", "Si1": "3 Ni (2 at 2.23 and 1 at 2.39 Å), 1 Si at 2.51 Å, 1 Ta at 2.72 Å and 5 Hf (2 at 2.80, 2 at 2.81 and 1 at 3.03 Å)", "Si2": "1 Ni at 2.26 Å, 1 Si at 2.35 Å (Ni–Si–Si 108°), 5 Ta (1 at 2.64, 2 at 2.65 and 2 at 2.83 Å) and 2 Hf at 2.65 Å"}, "shortest_distances_of_other_pairs_Å": {"Ni–Ni": 3.23}, "lowest_mixture_of_other_formulas": [{"formula": "Hf3Ni4Si4", "space_group": "Immm", "share_of_atoms": 0.44, "formation_energy_eV_per_atom": -0.873, "structure_is_by_analogy": true}, {"formula": "Hf2Ta3Si4", "space_group": "P2_1/c", "share_of_atoms": 0.36, "formation_energy_eV_per_atom": -0.804, "structure_is_from": "Alexandria"}, {"formula": "Ta2NiSi2", "space_group": "C2/c", "share_of_atoms": 0.2, "formation_energy_eV_per_atom": -0.698, "structure_is_from": "our own calculations"}], "energy_above_that_mixture_meV_per_atom": 34}, "structure": {"cell": {"a": 9.449, "b": 3.813, "c": 9.235, "beta": 118.2}, "sites": [["Hf", "4i", 0.0075, 0, 0.1796], ["Ta", "4i", 0.1896, 0, 0.5996], ["Ni", "4i", 0.2862, 0, 0.1549], ["Si", "4i", 0.3497, 0, 0.9335], ["Si", "4i", 0.475, 0, 0.6129]], "relaxed_in": "r²SCAN", "before_relaxation": {"source": "a calculated one from the Open Quantum Materials Database", "space_group": "C2/m", "cell": {"a": 9.506, "b": 3.839, "c": 9.262, "beta": 118.25}, "sites": [["Hf", "4i", 0.0078, 0, 0.18], ["Ta", "4i", 0.1894, 0, 0.599], ["Ni", "4i", 0.2862, 0, 0.1538], ["Si", "4i", 0.351, 0, 0.9326], ["Si", "4i", 0.4741, 0, 0.6125]]}}, "notes_on_the_results": {"notes": ["The formation energy is relative to hcp Hf, bcc Ta, ferromagnetic fcc Ni and diamond Si.", "No lower state came from starting with parallel or opposed spins."]}, "run_times": {"relaxation_and_ground_state": ["The learned potential PET-OMat, first guess at the structure, which DFT may not use (10 atoms): 12 s on 4 vCPUs (Intel Xeon).", "r²SCAN single point, 4 runs (10 atoms): from 14 s to 21 s (both of those: 240 k-points, light settings) on 4 vCPUs (AMD EPYC), summing to 67 s.", "r²SCAN single point, 9 runs: from 8 s (10 atoms, 240 k-points, spin-polarised, light settings) to 28 s (20 atoms, 120 k-points, spin-polarised, light settings) on 16 vCPUs (AMD EPYC), summing to 2.3 min.", "r²SCAN relaxation (10 atoms, 288 k-points, 5 steps): 14 s on 16 vCPUs (AMD EPYC).", "r²SCAN single point with band energies (10 atoms, 300 k-points, bands at 432 k-points): 18 s on 16 vCPUs (AMD EPYC).", "r²SCAN single point with density of states (10 atoms, 144 k-points, 1,152-point k-mesh for the density of states): 11 s on 16 vCPUs (AMD EPYC).", "r²SCAN+SOC single point with density of states (10 atoms, 144 k-points, 1,152-point k-mesh for the density of states): 34 s on 16 vCPUs (AMD EPYC).", "Together these used 63 vCPU-minutes."]}}